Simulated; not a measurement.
{"formula": "Na2LiB5P2O14", "space_group": "P2_1/m", "property": "effective masses", "method": {"name": "r²SCAN without spin–orbit coupling or phonons, as the bare bands' conductivity masses, averaged over each edge's carriers at 300 K", "program": "The DFT code and BoltzTraP2 26.3.1", "known_error": "We have no test on bands as narrow as its holes', whose masses depend strongly on the functional, and whose real carriers often hop as small polarons, while in our tests the electrons' masses of 12 semiconductors were 8% off HSE06's."}, "notes": ["A carrier's mass is the harmonic mean over directions.", "The distance to the next band is the least at one k-point, among the states within 0.1 eV of the edge.", "A density-of-states mass gives the effective density of states at 300 K, and can lie under the conductivity mass where a band isn't parabolic.", "Values are capped at 50 mₑ. A heavier mass is only rough, and the interpolation's noise can make it far too light.", "The remaining notes are on the crystal's structure and ground state.", "The gap in r²SCAN is typically 20 to 30% too narrow, by our tests."], "values": {"electron_mass_mₑ": 0.66, "electron_masses_by_direction_mₑ": {"along b": 0.56, "at 2° from [10−1]": 0.72, "along [101]": 0.74}, "electron_density_of_states_mass_mₑ": 0.66, "effective_density_of_conduction_states_at_300_K_per_cm3": 1.3e+19, "conduction_bottom_at": "Γ", "distance_to_the_next_conduction_band_eV": 1.35, "hole_mass_mₑ": 11, "hole_masses_by_direction_mₑ": {"along b": 6.1, "at 5° from a": 9.7, "at 5° from the normal to the ab plane": "over 50"}, "hole_density_of_states_mass_mₑ": 8.1, "effective_density_of_valence_states_at_300_K_per_cm3": 5.8e+20, "valence_top_at": "Γ", "distance_to_the_next_valence_band_eV": 0.0}, "structure": {"cell": {"a": 8.214, "b": 9.209, "c": 8.348, "beta": 115.82}, "sites": [["Na", "2e", 0.1038, 0.25, 0.0366], ["Na", "2e", 0.3399, 0.25, 0.4615], ["Li", "2e", 0.5148, 0.25, 0.2156], ["B", "2e", 0.1094, 0.25, 0.6989], ["B", "2e", 0.4475, 0.25, 0.8491], ["B", "2e", 0.7658, 0.25, 0.0443], ["B", "2e", 0.7787, 0.25, 0.596], ["B", "2e", 0.9154, 0.25, 0.3833], ["P", "4f", 0.3479, 0.5575, 0.2281], ["O", "2e", 0.0887, 0.25, 0.5248], ["O", "2e", 0.2717, 0.25, 0.8428], ["O", "2e", 0.5864, 0.25, 0.0277], ["O", "2e", 0.766, 0.25, 0.4156], ["O", "2e", 0.911, 0.25, 0.2198], ["O", "2e", 0.9617, 0.25, 0.7316], ["O", "4f", 0.202, 0.6185, 0.0495], ["O", "4f", 0.317, 0.618, 0.387], ["O", "4f", 0.3453, 0.1045, 0.2327], ["O", "4f", 0.4659, 0.1184, 0.7482]], "relaxed_in": "r²SCAN", "starting_structure": "a calculated one from the Materials Project"}, "ground_state": {"method": "r²SCAN", "program": "dft", "energy_above_hull_meV_per_atom": 0, "magnetic_order": "none"}, "notes_on_the_results": {"notes": ["Holes, whose edge lies at Γ: 6.08 mₑ along b, 9.74 at 5° from a and 64 at 5° from the normal to the ab plane, with a harmonic mean of 10.6. Their density-of-states mass, with all bands and valleys, is 8.10 mₑ. At the edge's own wavevector, the next band lies 0.07 eV lower. Among the states within 0.1 eV of the edge, that vertical distance falls to zero."]}, "run_times": {"this_property": ["r²SCAN single point with band energies, 5 runs (48 atoms, 16 k-points): from 15 s (bands at 32 k-points) to 60 s (bands at 320 k-points) on 16 vCPUs (AMD EPYC), summing to 3.8 min.", "BoltzTraP2, band interpolation and Boltzmann transport (48 atoms, 6 bands, 360 irreducible k-points): 4 s on 4 vCPUs (Intel Xeon).", "Together these used 61 vCPU-minutes."]}}